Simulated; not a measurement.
{"formula": "La4N2S3", "space_group": "Pnnm", "property": "quasiparticle band gap", "method": {"name": "G₀W₀ from r²SCAN, without phonons or spin–orbit coupling, but for the values that name the coupling", "program": "dft", "known_error": "In our tests on 44 semiconductors without heavy atoms, none an oxide, G₀W₀ from r²SCAN missed the measured band gap by 0.15 eV on average, and was more often too wide."}, "notes": ["For the gap with spin–orbit coupling, each band edge is moved as the coupling moves it in r²SCAN.", "The DFT code gives the quasiparticle levels, and our own scripts extrapolate them in plane waves and k-points and interpolate them onto a denser mesh of k-points.", "Coordinates of k are in the reciprocal axes of the conventional cell."], "values": {"band_gap_eV": 2.03, "gap_type": "indirect", "valence_top_at": "zone-boundary point k = (0.5, 0, 0.5)", "conduction_bottom_at": "Γ", "least_direct_gap_eV": 2.59, "least_direct_gap_at": "Γ", "numerical_error_eV": 0.07, "quasiparticle_weight_at_valence_top": 0.75, "quasiparticle_weight_at_conduction_bottom": 0.8, "gap_between_the_same_states_in_r²SCAN_eV": 1.42, "gap_between_the_same_states_with_bare_exchange_eV": 7.8, "band_gap_with_spin_orbit_eV": 2.01, "least_direct_gap_with_spin_orbit_eV": 2.58}, "structure": {"cell": {"a": 6.719, "b": 15.664, "c": 4.087}, "sites": [["La", "4g", 0.2197, 0.4349, 0], ["La", "4g", 0.2713, 0.1555, 0], ["N", "4g", 0.1271, 0.5831, 0], ["S", "2a", 0, 0, 0], ["S", "4g", 0.2892, 0.7985, 0]], "relaxed_in": "r²SCAN", "starting_structure": "a calculated one from the Materials Project"}, "ground_state": {"method": "r²SCAN", "program": "dft", "energy_above_hull_meV_per_atom": 0, "band_gap_eV": 1.42, "magnetic_order": "none"}, "notes_on_the_results": {"notes": ["On 36 k-points, with the screening and the empty bands cut off at 100 eV, G₀W₀'s gap is an unconverged 1.65 eV. Extrapolating the mesh, from 18 and 36 points, changes that by +0.01 eV. Extrapolating the basis, by runs with harder PAW files and cutoffs of up to 260 eV on a coarser mesh, and by a remainder that is fitted to higher cutoffs in small cells, changes it by +0.37 eV. The numerical error is about ±0.07 eV, mostly from the basis.", "Spin–orbit coupling changes r²SCAN's gap by under 0.02 eV."]}, "run_times": {"this_property": ["G₀W₀@r²SCAN quasiparticle energies with their ground state (18 atoms, 18 k-points, 1,049 bands, 100 eV screening cutoff): 64 s on 16 vCPUs (AMD EPYC).", "G₀W₀@r²SCAN quasiparticle energies with their ground state, 2 runs (18 atoms): 1.8 min (2 k-points, 4,167 bands, 260 eV screening cutoff) and 4.3 min (36 k-points, 1,049 bands, 100 eV screening cutoff) on 60 vCPUs (Intel Xeon).", "G₀W₀@r²SCAN quasiparticle energies with their ground state, 3 runs (18 atoms, 2 k-points): from 59 s (1,049 bands, 100 eV screening cutoff) to 5.3 min (2,142 bands, 165 eV screening cutoff) on 4 vCPUs (Intel Xeon), summing to 8.5 min.", "r²SCAN single point with band energies (18 atoms, 24 k-points, bands at 15 k-points): 29 s on 4 vCPUs (Intel Xeon).", "r²SCAN+SOC single point with band energies (18 atoms, 24 k-points, with a search for the band edges over many further k-points): 15 s on 16 vCPUs (AMD EPYC).", "Together these used 7.0 vCPU-hours."]}}